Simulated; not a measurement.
{"formula": "Ag2ZnF5", "space_group": "Cmcm", "property": "relaxed structure and formation energy", "method": {"name": "r²SCAN", "program": "dft", "known_error": "On oxides and halides in our tests, it missed measured formation enthalpies by 0.07 eV per atom and volumes by 1% on average. Its competing phases and elements may have used any of our builds. Put on one zero, their energies agreed within 0.13 meV per atom in nine of ten, but about one magnetic run in fifty ended in another state."}, "notes": ["A learned potential took the relaxation's first steps, and DFT finished it. No distortion of lower symmetry was looked for, except any that an order of spins or orbitals brings, so the crystal may be unstable against one.", "The hull is built from a list of measured and predicted phases of these elements, in the same method. Most of those were relaxed by a learned potential and then loosely by DFT, which in a few left the potential's cell as it was.", "In our tests the cohesive energies of 22 transition metals missed by 0.4 eV per atom on average, and a compound carries its elements' errors in proportion.", "The states at the Fermi level are averaged over about 0.1 eV.", "A label such as F1 counts that element's sites, in the structure's order.", "The formation energy is relative to fcc Ag, hcp Zn and F₂ molecules.", "Without a U, r²SCAN can turn an insulating oxide or halide with moments into a metal.", "r²SCAN can give a metal moments that are too large, or that the real one lacks, and can choose the wrong order."], "caution": "Some of these results are doubtful; see the notes after them.", "structure": {"cell": {"a": 4.317, "b": 10.899, "c": 10.53}, "sites": [["Ag", "8f", 0, 0.1466, 0.0831], ["Zn", "4c", 0, 0.8118, 0.25], ["F", "4c", 0, 0.2785, 0.25], ["F", "8f", 0, 0.0706, 0.6136], ["F", "8f", 0, 0.3227, 0.6101]], "relaxed_in": "r²SCAN", "before_relaxation": {"source": "a calculated one from the Alexandria database", "space_group": "Cmcm", "cell": {"a": 4.387, "b": 11.182, "c": 10.768}, "sites": [["Ag", "8f", 0, 0.1442, 0.0813], ["Zn", "4c", 0, 0.8099, 0.25], ["F", "4c", 0, 0.2711, 0.25], ["F", "8f", 0, 0.0721, 0.6147], ["F", "8f", 0, 0.3222, 0.6099]]}}, "values": {"formation_energy_eV_per_atom": -1.691, "energy_above_hull_meV_per_atom": 74, "cohesive_energy_eV_per_atom": 3.14, "band_gap_eV": 0.0, "states_at_fermi_level_per_eV_per_atom": 0.23, "unenhanced_sommerfeld_coefficient_mJ_per_K2_per_mol_of_atoms": 0.53, "density_g_per_cm3": 5.04, "volume_Å3_per_atom": 15.48, "magnetic_order": "antiferromagnetic", "kind_of_order_is_decided_in_this_method": false, "net_moment_μB_per_formula_unit": 0.0, "dimensions_of_bonding": 3, "is_polar": false, "nearest_neighbours_Å": {"Zn–F": 1.93, "Ag–F": 2.2}, "neighbours": {"Ag": "6 F (5 at 2.20 to 2.39 and 1 at 2.80 Å)", "Zn": "6 F (2 at 1.93, 2 at 2.08 and 2 at 2.19 Å) [ZnF₆ octahedron, uneven bonds, angles 83 to 96°]", "F1": "2 Zn at 2.19 Å and 2 Ag at 2.27 Å", "F2": "1 Zn at 1.93 Å and 2 Ag at 2.23 and 2.39 Å", "F3": "1 Zn at 2.08 Å and 3 Ag (2 at 2.20 and 1 at 2.80 Å)"}, "shortest_distances_of_other_pairs_Å": {"Ag–Zn": 3.31, "Ag–Ag": 3.51}, "lowest_mixture_of_other_formulas": [{"formula": "AgZnF3", "space_group": "R-3c", "share_of_atoms": 0.625, "formation_energy_eV_per_atom": -2.028, "structure_is_by_analogy": true}, {"formula": "AgF2", "space_group": "Pbca", "share_of_atoms": 0.375, "formation_energy_eV_per_atom": -1.328, "structure_is_from": "the Materials Project"}], "energy_above_that_mixture_meV_per_atom": 74}, "notes_on_the_results": {"notes": ["Through its 6 F, Ag shares edges with 3 Ag and 3 Zn, and corners with 3 Ag (Ag–F–Ag 101 to 157°) and 1 Zn. Through its 6 F, Zn shares edges with 6 Ag, and corners with 2 Ag and 2 Zn (Zn–F–Zn 161°).", "Another structure of this formula, one from Alexandria in space group Cc, lies 36 meV per atom below the crystal. That structure has a formation energy of −1.727 eV per atom and 13.6 Å³ per atom, and is listed with 16 atoms in its primitive cell. On its own mesh of k-points, that structure's gap is 0.3 eV in r²SCAN (a full calculation may find another magnetic order, and a gap that differs by about 1 eV).", "The magnetic order is undecided, since the lowest states are too close to rank with confidence.", "Its electrons could fill whole bands, but these overlap the next by at least 0.75 eV."]}, "run_times": {"relaxation_and_ground_state": ["The learned potential PET-MAD, first guess at the structure, which DFT may not use (16 atoms): 13 s on 4 vCPUs (AMD EPYC).", "r²SCAN single point, 5 runs (16 atoms): from 12 s (108 k-points, light settings) to 27 s (108 k-points, spin-polarised, light settings) on 4 vCPUs (AMD EPYC), summing to 1.7 min.", "r²SCAN single point, 16 runs (spin-polarised): from 8 s (16 atoms, 144 k-points, light settings) to 43 s (16 atoms, 384 k-points) on 16 vCPUs (AMD EPYC), summing to 4.9 min.", "r²SCAN relaxation (16 atoms, 180 k-points, spin-polarised, 6 steps): 22 s on 16 vCPUs (AMD EPYC).", "r²SCAN single point with band energies (16 atoms, 384 k-points, bands at 168 k-points, spin-polarised): 56 s on 16 vCPUs (AMD EPYC).", "Together these used 1.8 vCPU-hours."]}}